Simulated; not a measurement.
{"formula": "Na2PdRh2Se6", "space_group": "C2/m", "property": "orbital make-up of the electronic states", "method": {"name": "r²SCAN, with Löwdin's projections of the states", "program": "our DFT code", "known_error": "In our tests on 61 crystals, our DFT code and VASP agreed within 0.05 eV on a centre and 1 point on a share nine times in ten, but another choice of orbitals often changes a share by 10 to 60% of itself, and typically moves a centre by 0.1 eV, or by 0.3 for an early metal's d and 0.7 for a metal's p."}, "notes": ["Our DFT code projects the states on free atoms' orbitals, made orthogonal by Löwdin's method, and our own script averages over energy, so counts and shares are approximate.", "A shell's centre is the mean energy of the middle 80% of its filled states, over all its element's atoms, and its marks are the means around their 10% and 90% points. Its count includes its share of the bonds, so a formally empty shell has one too.", "Energies are from the valence-band top, and states are counted down to −12 eV, or −17 for Se 4p. A shell may have gaps between its marks, so its centre is a mean and needn't be a level. Weight in a distant band can pull a mark far out, and the centre too.", "The shares of the highest filled and the lowest empty state are means over any states that are degenerate with them. Those within 0.3 eV can differ, since a flatter band nearby can outweigh that state.", "The rest of the states lies in shells that aren't named, such as most elements' outer s, or in no orbital, as between the atoms. Most metals' empty p shells aren't projected on, so their neighbours' counts and shares take in part of that weight.", "These states are calculated without spin–orbit coupling, which would split Se 4p."], "values": {"filled_shells": {"Pd 4d": {"electrons_per_atom": 8.7, "centre_eV": -3.72, "lower_mark_eV": -5.1, "upper_mark_eV": -1.9}, "Rh 4d": {"electrons_per_atom": 7.9, "centre_eV": -2.24, "lower_mark_eV": -4.6, "upper_mark_eV": -0.5}, "Se 4p": {"electrons_per_atom": 4.5, "centre_eV": -2.92, "lower_mark_eV": -5.1, "upper_mark_eV": -0.5}}, "shares_within_0.3_eV_of_the_valence_band_top_percent": {"Se 4p": 67, "Rh 4d": 29, "Pd 4d": 1, "the rest": 2}, "shares_within_0.3_eV_of_the_conduction_band_bottom_percent": {"Se 4p": 53, "Pd 4d": 21, "Rh 4d": 12, "the rest": 14}, "shares_of_the_highest_filled_state_percent": {"Se 4p": 61, "Rh 4d": 38, "the rest": 1}, "shares_of_the_lowest_empty_state_percent": {"Se 4p": 40, "Pd 4d": 20, "Rh 4d": 18, "the rest": 22}}, "structure": {"cell": {"a": 6.466, "b": 11.231, "c": 7.08, "beta": 107.39}, "sites": [["Na", "4g", 0, 0.163, 0], ["Pd", "2c", 0, 0, 0.5], ["Rh", "4h", 0, 0.3323, 0.5], ["Se", "4i", 0.2726, 0, 0.3075], ["Se", "8j", 0.2295, 0.168, 0.6892]], "relaxed_in": "r²SCAN", "starting_structure": "a calculated one from the Alexandria database"}, "ground_state": {"method": "r²SCAN", "program": "our DFT code", "energy_above_hull_meV_per_atom": 21, "magnetic_order": "none"}, "notes_on_the_results": {"notes": ["The remaining notes are on the crystal's structure and ground state.", "At its size, the gap in r²SCAN is typically 20 to 40% too narrow, by our tests, and can be under half the real one."]}, "run_times": {"this_property": ["Our DFT code, r²SCAN single point with density of states (11 atoms, 180 k-points, 800-point k-mesh for the density of states): 43 s on 16 vCPUs (Intel Xeon)."]}}